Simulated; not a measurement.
{"formula": "CuGaTeS", "space_group": "I2_12_12_1", "property": "refractive index and optical absorption", "method": {"name": "r²SCAN by independent particles, moved to HSE06's gap, without excitons, local fields, phonons or spin–orbit coupling", "program": "dft", "known_error": "In our tests on 54 crystals with direct gaps over 1.2 eV, it missed the refractive index measured below the gap by 3% on average, while Abbe numbers were about a quarter too high, and absorption near the edge was often only half the measured."}, "notes": ["If p, d or f levels of Te form a band edge, spin–orbit coupling mixes them, which can shrink the spread between polarisations.", "The onsets share the error of HSE06's gap. In our tests on 80 compounds of Cu or Ag, HSE06 missed the measured gap by 0.35 eV on average, and was usually too narrow.", "The remaining notes are on the crystal's structure and ground state.", "r²SCAN puts Cu's and Ag's filled d levels too high, so such a compound's gap is typically 0.6 to 1.1 eV too narrow, and can close."], "caution": "Some of these results are doubtful; see the notes after them.", "structure": {"cell": {"a": 5.652, "b": 5.713, "c": 11.261}, "sites": [["Cu", "4c", 0, 0.25, 0.0992], ["Ga", "4c", 0, 0.25, 0.6142], ["Te", "4a", 0.2303, 0, 0.25], ["S", "4b", 0.25, 0.5079, 0]], "relaxed_in": "r²SCAN", "starting_structure": "a calculated one from the Open Quantum Materials Database"}, "values": {"refractive_index_at_long_wavelengths": 2.94, "electronic_permittivity": 8.67, "refractive_index_at_589_nm": 3.36, "refractive_index_at_589_nm_by_polarisation": {"along a": 3.38, "along b": 3.36, "along c": 3.34}, "birefringence_at_long_wavelengths": 0.038, "birefringence_at_589_nm": 0.048, "abbe_number": null, "onset_of_direct_absorption_at_1_per_μm_eV": 1.42, "onset_above_band_gap_eV": 0.1, "onset_of_direct_absorption_at_10_per_μm_eV": 2.37, "direct_absorption_at_589_nm_per_μm": 5.4, "efficiency_of_an_ideal_solar_cell_0.5_μm_thick_by_direct_absorption_percent": 30.4}, "ground_state": {"method": "r²SCAN", "program": "dft", "energy_above_hull_meV_per_atom": 66, "magnetic_order": "none"}, "notes_on_the_results": {"notes": ["Every transition is moved up by 0.64 eV, which makes the least direct gap 1.32 eV, as in HSE06. That is also its band gap.", "The transition across r²SCAN's least direct gap, at Γ, is allowed: its Kane energy 2|p|²/m is 1.64 eV, as a mean over polarisations (4.9 along a, 0.00 along b and 0.00 along c). Another strong transition lies only 0.10 eV higher, and isn't counted.", "Some polarisation reaches 1 per μm at 1.35 eV, and at 1.45 eV all of them do, a spread of 0.11 eV. By axis, it is first reached at 1.35 eV along a, 1.45 eV along b and 1.44 eV along c.", "Up to 8 eV, the mean ε₂, smoothed, has peaks of 7.2 at 3.0 eV, 8.5 at 4.7 eV and 10 at 5.5 eV.", "Light of 589 nm lies above the direct gap, so the index there is the real part of a complex one, which we haven't tested and which can change fast with the wavelength. The mean index rises by 0.2249 from 656 to 486 nm, for an Abbe number of 10.5, which doesn't count, since the crystal absorbs at or near those wavelengths.", "Sunlight (AM1.5G) offers 35.4 mA/cm² above the band gap of 1.32 eV, of which a film 500 nm thick on a mirror, with no reflection at its front, absorbs 32.3. With only the radiative loss of a perfect absorber with that gap, a film's efficiency would be 30.4%.", "Spin–orbit coupling, which is left out, narrows the least direct gap by 0.14 eV, and may move the onsets by as much."]}, "run_times": {"this_property": ["HSE06 single point with band energies (8 atoms, 75 k-points, bands at 3 k-points): 39 s on 16 vCPUs (AMD EPYC).", "r²SCAN single point with independent-particle optics, 2 runs (8 atoms, 200 k-points): 22 s (1 k-point for the optics, 13 empty bands) and 5.9 min (35 empty bands) on 4 vCPUs (AMD EPYC).", "Together these used 35 vCPU-minutes."]}}